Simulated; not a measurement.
{"formula": "Pd3Cu2Ag3", "space_group": "Immm", "property": "plasma frequency and Fermi velocity", "method": {"name": "r²SCAN", "program": "The DFT code and BoltzTraP2 26.3.1", "known_error": "In our tests on 28 metals, its plasma frequencies missed the measured ones by 13% in the median and were mostly too high, most of all in the magnets Fe and FeSn, at 1.7 and 2.6 times the measured."}, "notes": ["BoltzTraP2 interpolated the bands from 6084 irreducible k-points. The sums over the Fermi surface are at 300 K, without spin–orbit coupling. The plasma frequency is Drude's, unscreened. All electrons are taken to have one mean free path λ, which isn't calculated. Correlations that make electrons heavier are left out."], "values": {"plasma_frequency_eV": 5.73, "rms_fermi_velocity_1e5_m_per_s": 9.02, "resistivity_times_mean_free_path_1e-16_ohm_m2": 14.1, "lowest_plasma_frequency_eV": 5.07, "highest_plasma_frequency_eV": 6.35, "resistivity_times_mean_free_path_along_best_axis_1e-16_ohm_m2": 11.7, "resistivity_times_mean_free_path_along_worst_axis_1e-16_ohm_m2": 17.5}, "structure": {"cell": {"a": 3.942, "b": 4.026, "c": 14.999}, "sites": [["Pd", "2a", 0, 0, 0], ["Pd", "4j", 0.5, 0, 0.3628], ["Cu", "4i", 0, 0, 0.2503], ["Ag", "2c", 0.5, 0.5, 0], ["Ag", "4j", 0.5, 0, 0.1337]], "relaxed_in": "r²SCAN", "starting_structure": "a calculated one from the Alexandria database"}, "ground_state": {"method": "r²SCAN", "program": "dft", "energy_above_hull_meV_per_atom": 36, "magnetic_order": "none"}, "notes_on_the_results": {"notes": ["The plasma frequency is 6.35 eV along a, 5.70 along c and 5.07 along b, with a root mean square of 5.73. On their own k-mesh, these sums have 0.23 states per eV and atom at the Fermi level.", "The resistivity times λ is 11.7 × 10⁻¹⁶ Ω m² along a, 14.2 along c and 17.5 along b, with a harmonic mean of 14.1."]}, "run_times": {"this_property": ["r²SCAN single point with band energies (8 atoms, 384 k-points, bands at 110 k-points): 21 s on 4 vCPUs (AMD EPYC).", "r²SCAN single point with band energies, 14 runs (8 atoms, 384 k-points): from 11 s to 25 s (both of those: bands at 320 k-points) on 16 vCPUs (AMD EPYC), summing to 4.3 min.", "BoltzTraP2, band interpolation and Boltzmann transport, 4 runs (8 atoms, 5 bands): from 10 s (110 irreducible k-points) to 26 s (1,972 irreducible k-points) on 4 vCPUs (AMD EPYC), summing to 61 s.", "BoltzTraP2, band interpolation and Boltzmann transport (8 atoms, 5 bands, 6,084 irreducible k-points): 1.8 min on 32 vCPUs (AMD EPYC).", "Together these used 2.2 vCPU-hours."]}}